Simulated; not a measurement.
{"formula": "Y3Ag2Al9", "space_group": "Immm", "property": "relaxed structure and formation energy", "method": {"name": "r²SCAN", "program": "dft", "known_error": "On alloys and other crystals with few anions or none in our tests, it missed measured formation enthalpies by 0.05 eV per atom and volumes by 1.5% on average. Its competing phases and elements may have used one too. Put on one zero, their energies agreed within 0.13 meV per atom in nine of ten, but about one magnetic run in fifty ended in another state."}, "notes": ["A learned potential took the relaxation's first steps, and DFT finished it. No distortion of lower symmetry was looked for, except any that an order of spins or orbitals brings, so the crystal may be unstable against one.", "The hull is built from a list of measured and predicted phases of these elements, in the same method. Most of those were relaxed by a learned potential and then loosely by DFT, which in a few left the potential's cell as it was.", "In our tests the cohesive energies of 22 transition metals missed by 0.4 eV per atom on average, and a compound carries its elements' errors in proportion.", "The states at the Fermi level are averaged over about 0.1 eV.", "A label such as Y1 counts that element's sites, in the structure's order.", "The formation energy is relative to hcp Y (ferromagnetic in r²SCAN, unlike the real metal; the moments lower it by about 40 meV per atom), fcc Ag and fcc Al.", "Our list of phases has no other structure of this formula, so none was compared."], "structure": {"cell": {"a": 4.311, "b": 10.063, "c": 12.439}, "sites": [["Y", "2a", 0, 0, 0], ["Y", "4i", 0, 0, 0.3094], ["Ag", "4h", 0, 0.2099, 0.5], ["Al", "2d", 0.5, 0, 0.5], ["Al", "8l", 0, 0.2788, 0.1335], ["Al", "8l", 0, 0.3717, 0.3386]], "relaxed_in": "r²SCAN", "before_relaxation": {"source": "a calculated one from the Alexandria database", "space_group": "Immm", "cell": {"a": 4.314, "b": 10.162, "c": 12.488}, "sites": [["Y", "2a", 0, 0, 0], ["Y", "4i", 0, 0, 0.3093], ["Ag", "4h", 0, 0.2092, 0.5], ["Al", "2d", 0.5, 0, 0.5], ["Al", "8l", 0, 0.2788, 0.1353], ["Al", "8l", 0, 0.3728, 0.3393]]}}, "values": {"formation_energy_eV_per_atom": -0.414, "energy_above_hull_meV_per_atom": 14, "cohesive_energy_eV_per_atom": 4.02, "band_gap_eV": 0.0, "states_at_fermi_level_per_eV_per_atom": 0.28, "unenhanced_sommerfeld_coefficient_mJ_per_K2_per_mol_of_atoms": 0.66, "density_g_per_cm3": 4.46, "volume_Å3_per_atom": 19.27, "magnetic_order": "none", "dimensions_of_bonding": 3, "is_polar": false, "nearest_neighbours_Å": {"Ag–Al": 2.58, "Al–Al": 2.58, "Y–Al": 3.12}, "neighbours": {"Y1": "12 Al (8 at 3.22 and 4 at 3.26 Å), 4 Ag at 3.63 Å and 2 Y at 3.85 Å", "Y2": "14 Al at 3.12 to 3.76 Å, 2 Ag at 3.18 Å and 1 Y at 3.85 Å", "Ag": "8 Al (2 at 2.58, 4 at 2.72 and 2 at 3.02 Å) and 2 Y at 3.18 Å", "Al1": "4 Al at 2.78 Å, 4 Ag at 3.02 Å and 4 Y at 3.20 Å [distorted cuboctahedron]", "Al2": "4 Al (2 at 2.66, 1 at 2.72 and 1 at 2.78 Å), 2 Ag at 2.72 Å and 4 Y (2 at 3.18, 1 at 3.26 and 1 at 3.56 Å) [1 more Al at 3.32 Å]", "Al3": "4 Al (1 at 2.58, 2 at 2.66 and 1 at 2.72 Å), 1 Ag at 2.58 Å and 4 Y (2 at 3.12 and 2 at 3.22 Å)"}, "lowest_mixture_of_other_formulas": [{"formula": "Y3Ag2Al7", "space_group": "R-3m", "share_of_atoms": 0.857, "formation_energy_eV_per_atom": -0.5, "structure_is_by_analogy": true}, {"formula": "Al", "share_of_atoms": 0.143}], "energy_above_that_mixture_meV_per_atom": 14}, "notes_on_the_results": {"notes": ["No lower state came from starting with parallel or opposed spins.", "Its electrons could fill whole bands, but these overlap the next by at least 1.46 eV."]}, "run_times": {"relaxation_and_ground_state": ["The learned potential PET-MAD, first guess at the structure, which DFT may not use (14 atoms): 9 s on 4 vCPUs (Intel Xeon).", "r²SCAN single point, 4 runs (14 atoms): from 9 s (144 k-points, light settings) to 14 s (40 k-points, spin-polarised) on 4 vCPUs (AMD EPYC), summing to 44 s.", "r²SCAN single point, 10 runs: from 8 s (14 atoms, 135 k-points, spin-polarised, light settings) to 24 s (28 atoms, 72 k-points, spin-polarised, light settings) on 16 vCPUs (AMD EPYC), summing to 2.4 min.", "r²SCAN relaxation, 2 runs (14 atoms): 13 s (324 k-points, 3 steps) and 18 s (135 k-points, 6 steps) on 16 vCPUs (AMD EPYC).", "r²SCAN single point with band energies (14 atoms, 160 k-points, bands at 166 k-points): 14 s on 16 vCPUs (AMD EPYC).", "Together these used 54 vCPU-minutes."]}}